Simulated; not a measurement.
{"formula": "Ni14GaSb", "space_group": "P4/mmm", "property": "magnetocrystalline anisotropy and orbital moments", "method": {"name": "r²SCAN with spin–orbit coupling, in the projected form, by second variation, summed by tetrahedra, without the spins' canting", "program": "dft", "known_error": "On 20 ferromagnetic metals in our tests, given their measured structures and orders, it had the measured easy direction for 16 and the anisotropy constant within a factor of two for 10, but another order can reverse its sign. r²SCAN has no unique form for spins that can tilt. On 60 random magnets with small cells, in the DFT code but with smearing, older PAW data and coarser k-meshes, the spin–orbit part in its multicollinear form, which we trust less, differed from the projected form's by a median of 21%, and had the other sign for 6."}, "notes": ["The anisotropy is for 0 K, and includes the dipolar energy. We haven't tested the orbital moments against measurements.", "An element's sites are numbered as they come in the structure.", "The remaining notes are on the crystal's structure and ground state.", "r²SCAN can give a metal moments that are too large, or that the real one lacks, and can choose the wrong order."], "caution": "Some of these results are doubtful; see the notes after them.", "values": {"anisotropy_constant_MJ_per_m3": 0.05, "anisotropy_energy_meV_per_magnetic_atom": 0.0046, "easy_axis": "c", "direction_is_clear_of_the_k_point_error": false, "spin_magnetisation_T": 0.5, "orbital_moments_μB": {"spins along c": {"Ni1": 0.067, "Ni2": 0.074, "Ni3": 0.012, "Ni4": 0.05, "Ni5": 0.04}, "spins along a": {"Ni1": 0.073, "Ni2": 0.08, "Ni3": 0.014, "Ni4": 0.052, "Ni5": 0.036}}}, "structure": {"cell": {"a": 5.039, "c": 7.063}, "sites": [["Ni", "1a", 0, 0, 0], ["Ni", "1c", 0.5, 0.5, 0], ["Ni", "2e", 0, 0.5, 0.5], ["Ni", "2f", 0, 0.5, 0], ["Ni", "8r", 0.2463, 0.2463, 0.2383], ["Ga", "1b", 0, 0, 0.5], ["Sb", "1d", 0.5, 0.5, 0.5]], "relaxed_in": "r²SCAN", "starting_structure": "a calculated one from the Alexandria database"}, "ground_state": {"method": "r²SCAN", "program": "dft", "energy_above_hull_meV_per_atom": 42, "magnetic_order": "ferromagnetic", "kind_of_order_is_decided_in_this_method": false}, "notes_on_the_results": {"notes": ["Spin–orbit coupling is added to the collinear state by second variation. In r²SCAN the spin moments within atomic spheres are Ni1 0.89, Ni2 0.96, Ni3 0.21, Ni4 0.81, Ni5 0.59 μB.", "The easy axis comes out as c. Spins at right angles to it, along a, cost 0.0046 meV per magnetic atom more, so K = 0.050 MJ/m³, to within about 0.049 from the k-points and how they are summed. K is too near its error, so which direction is easier isn't settled.", "In meV per magnetic atom, the energy along a less that along c is made of +0.0162 from spin–orbit coupling in second variation with smearing, −0.0092 from removing the smearing and −0.0023 from the dipolar fields between the atoms (without a sample's shape). Half the change in each element's spin–orbit energy is Ni +0.0086, Ga −0.0003, Sb +0.0085. That splits what two elements cause together equally between them, and would add up to the first part if second order were exact. The shares leave out what removing the smearing adds, so they are at best a rough guide to which element causes the anisotropy.", "Orbital moments are means over a site's atoms, projected on orthogonalised (Löwdin) atomic orbitals, in second variation, and positive where parallel to the atom's spin.", "The anisotropy field 2|K|/M would be 0.248 T and the hardness 0.50, but no field, magnetic hardness or energy product is given as a value, since K's sign isn't settled.", "The dipolar part is summed over the spin density of the run without spin–orbit coupling. It leaves out each atom's field on itself, taking an atom to be all the points that lie nearest to it.", "In its projected form, r²SCAN sees the spin density only along the direction that is being tested, so a tilt of the spins away from that direction has no exchange field. Symmetry lets the spins cant when they lie along some of these directions. The projected form leaves out the energy of that canting, which can exceed the whole anisotropy, and reverse its sign.", "By the DFT code's own check, the state without spin–orbit coupling may be unstable. No lower one was sought, and it could have another anisotropy.", "The finest k-mesh has 5,832 points. The directions' energies are summed on it by tetrahedra, which have no smearing but converge more slowly with the k-mesh. The density, the spin and orbital moments and the elements' shares have a Gaussian smearing of 0.1 eV. The PAW data and the cutoff, of 528 eV, are the defaults of the DFT code.", "The remaining notes are on the crystal's structure and ground state.", "The magnetic order is undecided, since the lowest states are too close to rank with confidence."]}, "run_times": {"this_property": ["r²SCAN single point (16 atoms, 216 k-points, spin-polarised): 16 s on 8 vCPUs (Intel Xeon).", "NumPy and SciPy, dipolar sum over the spin density: 4 s on 8 vCPUs (Intel Xeon).", "r²SCAN single point with force-theorem magnetic anisotropy, continued from the converged state, 2 runs (16 atoms, 216 k-points, spin-polarised): 2.8 min (1,728-point k-mesh for the non-self-consistent bands) and 6.8 min (5,832-point k-mesh for the non-self-consistent bands) on 8 vCPUs (Intel Xeon).", "Together these used 79 vCPU-minutes."]}}